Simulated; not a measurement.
{"formula": "Sr2HfO4", "space_group": "I4/mmm", "property": "point defect", "of": {"defect": "Hf on Sr's site"}, "method": {"name": "HSE06 supercell at one k-point, with the atoms held where r²SCAN left them after a search in PBEsol, and corrected for its size", "program": "VASP 6.6.1, with our DFT code for the band gap and the permittivities, and pydefect 0.10.1 for the correction"}, "notes": ["Charges from +2 to 0 were calculated, in a supercell of 63 atoms whose images lie 10.8 Å apart. There, at one mean-value k-point, away from Γ, VASP relaxed eleven defect structures with PBEsol, and then, with r²SCAN, the best at each charge that the defect held. A relaxation stops, often at its first step in the second functional, once it is predicted to gain under 4 meV more in the first or 8 meV in the second, and that gain is counted. One that runs out of steps may have up to 50 meV left. The size correction (after Kumagai and Oba) uses a static permittivity of 16 to 92 by axis.", "Each charge's spin was chosen at a k-point that splits degenerate levels, and in PBEsol unless another came close there, so a higher one may be the true one. Only the nearest neighbours are listed, so longer bonds may be left out.", "The remaining notes are on the crystal's structure and ground state.", "The gap in r²SCAN is typically 20 to 30% too narrow, by our tests."], "caution": "Some of these results are doubtful; see the notes after them.", "structure": {"cell": {"a": 4.09, "c": 12.745}, "sites": [["Sr", "4e", 0, 0, 0.3526], ["Hf", "2a", 0, 0, 0], ["O", "4c", 0, 0.5, 0], ["O", "4e", 0, 0, 0.1643]], "relaxed_in": "r²SCAN", "starting_structure": "a calculated one from the Materials Project"}, "values": {"host_band_gap_eV": 5.27, "stable_charges": [2, 0], "further_charges_may_be_stable": true, "transition_levels": [{"charges": "+2/0", "above_valence_band_eV": 4.34, "below_conduction_band_eV": 0.92}]}, "ground_state": {"method": "r²SCAN", "program": "our DFT code", "energy_above_hull_meV_per_atom": 25, "magnetic_order": "none"}, "notes_on_the_results": {"notes": ["The perfect crystal gains by a distortion that a defect or a carrier set off in another calculation, so it is probably unstable at 0 K, and these numbers are for the undistorted form.", "From another starting structure this defect rearranged the whole cell, so a lower form exists, its energies are upper limits, and its levels may be wrong.", "VASP then ran HSE06 on four of the defect's structures and on the perfect cell, with the atoms held. Those are the states that were stable in r²SCAN or might become so, with any other spin that lay lowest in PBEsol but that neither of the two could hold, and the hybrid hasn't tested any other charge. The valence-band top is the perfect cell's highest level, moved by r²SCAN's step from its k-point to the true top, and the gap of 5.3 eV is HSE06's by our DFT code. These values leave out spin–orbit coupling, which hardly changes the ground state's gap.", "As the Fermi level rises through the gap, the defect's charge goes from +2 to 0. (+2/0) lies 4.34 eV above the valence-band top and 0.92 eV below the conduction-band bottom. It takes more than one electron at once (negative U), and there the charge +1 lies 0.30 eV higher. No negative state was found to be stable in the gap.", "Counting from the valence-band top, the study from r²SCAN's energies, in the same gap, has (+2/0) at 4.33 eV.", "At a charge of +2, it has 6 O at 1.97 to 2.55 Å, where Sr had 9 O at 2.40 to 2.90 Å (of which 3 O are now 3.65 to 3.76 Å away), and lies 0.7 Å off the site. At a charge of 0, it has 4 O at 2.00 to 2.18 Å, where Sr had 9 O at 2.40 to 2.90 Å (of which 5 O are now 3.53 to 3.98 Å away), and lies 1.0 Å off the site.", "At a charge of +2 at least one starting structure didn't settle, or rearranged the whole cell, and is left out. Where Hf has a partly filled d or f shell, its levels are less sure, since its structures and spins come from semilocal functionals, and a hybrid too can misplace such a shell. No run was made at a negative charge, since the search stops where PBEsol shows no level of the defect's own for more electrons, so such a state isn't ruled out.", "HSE06 often makes so wide a gap too narrow, by a few tenths of an eV or, in the widest, by over 2 eV, so levels may lie further from one edge or both than is given, and one just inside the true gap may be missed.", "The remaining notes are on the crystal's structure and ground state.", "Another structure of this formula, one from the Materials Project in space group P4_2/ncm, lies 13 meV per atom below the crystal."], "on_the_method": {"known_error": "This sort of defect wasn't checked systematically, but donors' levels deeper than 0.1 eV were 0.3 eV from measured ones on average, and anion vacancies' 0.5 eV."}}, "run_times": {"this_property": ["Our DFT code, r²SCAN single point (7 atoms, 100 k-points): 8 s on 4 vCPUs (AMD EPYC).", "Our DFT code, HSE06 single point with band energies (7 atoms, 75 k-points, bands at 3 k-points): 24 s on 16 vCPUs (AMD EPYC).", "Our DFT code, r²SCAN single point with band energies (7 atoms, 243 k-points, bands at 4 k-points): 8 s on 4 vCPUs (AMD EPYC).", "Our DFT code, r²SCAN DFPT Γ-point phonons, permittivity and Born charges with their ground state (7 atoms, 100 k-points, further k-points of its own for the field's response): 38 s on 4 vCPUs (AMD EPYC).", "pydefect, finite-size charge corrections, 19 runs: 2 to 6 s each on 4 vCPUs (AMD EPYC), summing to 51 s.", "Its runs, timed or not, include those on the perfect crystal, and the semilocal search for the defect's structures."]}}